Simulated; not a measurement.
{"step": "SiI3OH* → SiI2OH* + I*", "face": "Mo₃Si(110)", "about": "Part of a network of reactions for the thermal atomic layer deposition of Mo3Si on itself. The slab was cut from the crystal at rev-vdW-DF2's lattice (a = 4.891 Å), and is 6.7 Å thick, with its lowest 44% of atoms held and Si outermost. In rev-vdW-DF2 it had the lowest surface energy of 15 endings of 5 low-index faces that aren't polar, each in its smallest cell, at chemical potentials midway between those of the film's equilibria with its two neighbouring solids. In rev-vdW-DF2's tests of this slab with Cl, CO and an adatom, a finer k-mesh than the energies' moved an energy of adsorption by up to 0.008 eV (0.5%), a wider cell (where the site was the same) by 0.005 eV (0.3%), and more held layers by 0.05 eV (3.1%), where the percentages are of those energies' mean size.", "method": "Plane-wave PAW DFT in our DFT code. rev-vdW-DF2 made the structures and vibrations, from starts that learned potentials proposed, and r²SCAN+rVV10, optB88-vdW and RPBE are single points on those structures. optB88-vdW is close kin to rev-vdW-DF2, so their agreement shows little, and RPBE has no dispersion, so it binds large fragments too weakly. A star marks what is adsorbed. Each fragment is alone in its cell on a clean face, where a film that grows is crowded and rough. Energies are electronic, with no zero-point energy unless they say so. The slab is Mo48Si24, with its lowest 32 atoms held, in a cell of 1.35 nm² by 25 Å, with a dipole correction. Its k-mesh is 2×2 shifted for structures and 3×3 shifted for energies, which are extrapolated from a Gaussian smearing of 0.2 eV. Each energy had a search for lower electronic states. rev-vdW-DF2's also tested for a magnet, and the other methods have spin only where it found one. Wavenumbers are with the slab held still, so by the reduced mass the stretch of a bond to one of its atoms is too low, by up to about half where that atom is much the lighter. Reactants and products are each at their lowest found, and apart, from runs that aren't among those timed here. For a metal complex that any cycle doses, a whole silane, H2, O2, O3 and N2O, that is only among the forms in which it lands from the gas. Free molecules and solids were relaxed in rev-vdW-DF2 too, in cells and meshes of their own, and each method has one cutoff for them and the slab. Atoms count as bonded within 1.22 times the sum of their covalent radii plus 0.1 Å, and hollows of different stacking aren't told apart.", "search": "The learned potential PET-MAD began 18 scans and 40 guesses with the bonds half made, and refined the lowest, which it also tried at 24 other places. Another learned potential climbed from 32 copies of the lowest tops. DFT tried 4 of the lowest paths, and a lower one may exist. Moves between sites and conformers are taken to be faster than the step. One calculator jumped between all these structures, which is the likely cause of any warning on its trajectory's energy.", "known_errors": ["Against 15 barriers of small molecules on Ru, Rh, Ir and NiAl, derived from measurements (three are those of functionals that match molecular beams, one of them RPBE), the mean absolute error was 0.41 eV (46% of the mean size) in rev-vdW-DF2, 0.50 (55%) in r²SCAN+rVV10, 0.35 (39%) in optB88-vdW and 0.16 (18%) in RPBE. On average rev-vdW-DF2 put the 7 from the gas 0.56 eV (77%) too low, the 5 splittings on the surface 0.29 eV (31%) too low and the 3 recombinations 0.28 eV (22%) too high. In rev-vdW-DF2, 29 differences between them of over 0.2 eV (0.87 on average) were 58% off, and 86% had the right sign. So rev-vdW-DF2 missed our pass mark (0.2 eV and 25%, with differences under 50% off and 85% right in sign). RPBE met it. Trends between faces are barely tested. No measured case had a halogen, a precursor or a large ligand, or was on Mo or a silicide.", "A random 162 steps were searched again on PET-MAD alone, about three times as hard and from another seed. In rev-vdW-DF2 its top was over 0.1 eV lower (about 14% of a typical barrier) in 24, and that much higher in 11. Only 10 of the lower ones were converged saddles that lead to the products, and those were at most 0.5 eV lower.", "As a test of the program alone, VASP made r²SCAN+rVV10 single points on the same structures for 1099 steps of smaller fragments without spin. Its barriers differed from our DFT code's by a mean 0.004 eV (0.6% of their mean size), and by at most 0.03."], "outcome": "The top is a saddle that was converged on DFT's forces, with a negative curvature along its mode. DFT relaxations from its two sides gave the structures before and after it. Those could stop at 0.05 eV/Å, so either may be a shelf and no true minimum.", "top_above_the_reactants_eV": {"rev-vdW-DF2": 0.39, "r²SCAN+rVV10": 0.38, "optB88-vdW": 0.38, "RPBE": 0.36, "range": "0.03 eV, 8% of their mean size (0.01 eV without RPBE)"}, "top_above_the_free_molecule_eV": {"rev-vdW-DF2": -1.96, "r²SCAN+rVV10": -1.9, "optB88-vdW": -1.96, "RPBE": -0.39, "range": "1.57 eV, 101% of their mean size (0.06 eV without RPBE)", "signs": "agree"}, "reaction_energy_eV": {"rev-vdW-DF2": -0.52, "r²SCAN+rVV10": -0.49, "optB88-vdW": -0.52, "RPBE": -0.64, "range": "0.15 eV, 28% of their mean size (0.03 eV without RPBE)", "signs": "agree"}, "rates": {"about": "By transition-state theory, at kT/h over the highest in free energy of the top and the two sides, with no tunnelling, diffusion or count of equivalent paths. Where two fragments meet, a constant is per site, and is to be multiplied by both coverages. The adsorbate's atoms vibrate harmonically on a rigid slab, with imaginary modes and those under 50 cm⁻¹ raised to that, which understates the entropy of what is loosely bound.", "°C": [200, 300, 400], "forward": {"rev-vdW-DF2_zero_point_change_to_the_top_eV": -0.02, "rev-vdW-DF2_prefactor_over_the_top_at_300_°C_per_s": "4.8e+12", "log10_rate_constant_per_s": {"rev-vdW-DF2": [8.7, 9.4, 9.9], "r²SCAN+rVV10": [8.8, 9.5, 10.0], "optB88-vdW": [8.8, 9.5, 10.0], "RPBE": [9.0, 9.7, 10.1], "range": [0.3, 0.3, 0.2], "range_without_RPBE": [0.1, 0.1, 0.1]}}, "backward": {"rev-vdW-DF2_zero_point_change_to_the_top_eV": 0.0, "rev-vdW-DF2_prefactor_over_the_top_at_300_°C_per_s": "1.3e+12", "log10_rate_constant_per_s": {"rev-vdW-DF2": [2.5, 4.2, 5.4], "r²SCAN+rVV10": [2.9, 4.5, 5.6], "optB88-vdW": [2.6, 4.2, 5.4], "RPBE": [1.5, 3.4, 4.7], "range": [1.4, 1.1, 0.9], "range_without_RPBE": [0.4, 0.3, 0.2]}}, "from_the_gas": {"about": "Of an ideal gas that is trapped at every collision, and then either leaves or takes this step, on 15 sites a nm².", "collisions_per_site_and_s_at_10_Pa": [3900.0, 3600.0, 3300.0], "log10_chance_per_collision": {"rev-vdW-DF2": [0.0, 0.0, 0.0], "r²SCAN+rVV10": [0.0, 0.0, 0.0], "optB88-vdW": [0.0, 0.0, 0.0], "RPBE": [-1.9, -2.4, -2.8], "range": [1.9, 2.4, 2.8], "range_without_RPBE": [0.0, 0.0, 0.0]}}}, "in_rev-vdW-DF2": {"apart": {"SiI3OH*": "Si to 1 Si; I to 1 Mo (×3)", "I*": "I to 1 Mo and 1 Si", "SiI2OH*": "Si to 1 Mo; I to 1 Mo (×2)"}, "along_the_path": {"before": {"eV_against_the_top_on_the_structures_mesh": -0.38, "parting_Si3–I4_Å": 2.81, "bonded": "Si to 1 Si; I to 1 Mo (×3)"}, "top": {"eV_against_the_top_on_the_structures_mesh": 0.0, "parting_Si3–I4_Å": 3.95, "bonded": "Si to 1 Si; I to 2 Mo and 1 Si; I to 1 Mo (×2)"}, "after": {"eV_against_the_top_on_the_structures_mesh": -0.01, "parting_Si3–I4_Å": 4.13, "bonded": "Si to 1 Si; I to 2 Mo and 1 Si; I to 1 Mo (×2)"}}, "at_the_top": {"bonds_to_the_slab_Å": {"Si3–Si(s)": [2.35], "I4–Si(s)": [2.88], "I4–Mo(s)": [3.0, 3.23], "I5–Mo(s)": [2.97], "I6–Mo(s)": [2.96]}, "own_bonds_Å": {"O1–H2": 0.97, "O1–Si3": 1.65, "Si3–I5": 2.56, "Si3–I6": 2.6}, "bader_charge_e": -0.64, "bader_charges_e": {"O1": -1.39, "H2": 0.58, "Si3": 1.28, "I4": -0.39, "I5": -0.36, "I6": -0.37}, "work_function_eV": {"clean": 4.7, "with_it": 4.45}, "d_band_centre_of_the_bonded_atoms_when_clean_eV": -0.28, "largest_move_of_a_slab_atom_Å": 0.14, "wavenumbers_cm-1": "23i 38 39 53 58 73 79 83 88 114 131 177 243 293 332 736 862 3634", "structure_Å": "O1 0.00 0.00 3.69; H2 -0.86 0.43 3.84; Si3 0.16 -0.93 2.35; I4 -3.47 0.62 2.15; I5 2.40 -2.15 2.40; I6 -1.51 -2.93 2.47; Si(s) 0.18 -0.44 0.05; Mo(s) -5.26 0.18 -0.50; Mo(s) -2.22 0.39 -0.56; Si(s) -3.80 2.43 -0.07; Mo(s) 1.88 -2.44 -0.51; Mo(s) -1.36 -2.71 -0.48"}}, "run_times": ["a search for a fragment's poses with the learned potential PET-MAD (78 atoms): 779 s on 16 vCPUs (AMD EPYC).", "a search for a step's saddles with the learned potential PET-MAD (78 atoms): 1,304 s on 16 vCPUs (Intel Xeon).", "rev-vdW-DF2 search for a saddle and its ends in our DFT code, with the learned potential PET-MAD choosing the steps, 2 runs (78 atoms): 707 to 1,829 s each on 16 vCPUs (AMD EPYC, Intel Xeon).", "rev-vdW-DF2 relaxation of a slab in our DFT code (72 atoms): 31 s on 16 vCPUs (AMD EPYC).", "rev-vdW-DF2 single point on a slab in our DFT code, with a search for lower electronic states, 3 runs (72 to 78 atoms): 15 to 1,169 s each on 16 vCPUs (AMD EPYC, Intel Xeon).", "r²SCAN+rVV10 single point on a slab in our DFT code, with a search for lower electronic states, 2 runs (72 to 78 atoms): 108 to 389 s each on 16 vCPUs (AMD EPYC, Intel Xeon).", "optB88-vdW single point on a slab in our DFT code, with a search for lower electronic states, 2 runs (72 to 78 atoms): 43 to 82 s each on 16 vCPUs (AMD EPYC).", "RPBE single point on a slab in our DFT code, with a search for lower electronic states, 2 runs (72 to 78 atoms): 35 to 46 s each on 16 vCPUs (AMD EPYC).", "searches for saddles and their ends with a learned potential, and not DFT (78 atoms): 19 s on one shared H100.", "rev-vdW-DF2 force constants of an adsorbate by finite differences in our DFT code (78 atoms): 775 s on 16 vCPUs (Intel Xeon)."]}